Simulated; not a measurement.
{"material": "amorphous SiO₂/largely crystalline HfO₂ with an oxide layer of 50% La and 50% Sm", "family": "dipole layers between amorphous silica and largely crystalline hafnia", "design": {"dopant": "La", "codopant": "Sm", "share": 50}, "added_cations_1e14_per_cm2": {"La": 3.63, "Sm": 3.63}, "method": "Learned potentials made this structure. NEP89 quenched the two films, and PET-MAD relaxed them, and then, with every mass set to 25 u, melted the middle of the stack at 5000 K, held it at 3200 K for 4.5 ps, cooled it to 1400 K in 9 ps and then to 100 K, and relaxed it. r²SCAN in our DFT code at 500 eV (PAW, Γ point, dipole correction) then relaxed it for up to 12 steps, towards 0.12 eV/Å. Atoms tagged 0 stayed where the potentials put them, and those tagged 2 moved as one body. The undoped stacks' and crystalline oxides' values were calculated beforehand in our DFT code, with the same PAW files. A threshold shift is the vacuum step of a blank, which is the same stack with a layer of HfO₂, less this stack's. The learned potential is poor for open 4f shells, so it melted Y in place of Sm, and only the DFT relaxation tells the two apart. There Sm is trivalent, with its 4f electrons held in the core, so their levels are left out of the gap.", "check_against_measurements": "This method missed its check: for six elements, differences between mean shifts were 0.32 V off, where 0.25 was allowed and predicting no change gives 0.44. That supports a large change's direction, and not its size. The other quantities are unchecked. No measured shift was compared for Sm.", "limits": "There is no silicon channel, gate metal or fixed charge, and the layer was put at the interface by hand. The potentials have no explicit long-range electrostatics. PET-MAD's energies favour large dipoles more than r²SCAN's do, so it probably exaggerates differences between layers. The slab's free faces can set its gap. The melt's height is fixed by an assumed volume for each oxide, which the added thickness mostly repeats.", "note": "This is one small glass. Its step scatters from glass to glass by 0.6 to 1.2 V, depending on the layer, so only the mean of many is a prediction. A state's shares are as our DFT code divides it among the atoms, and another division would give other shares.", "caution": "Some of these results are doubtful; see the notes after them.", "zero_of_the_shifts": "The blank only adds HfO₂ to HfO₂, which should shift nothing, yet its vacuum step lies 0.26 ± 0.05 V from that of the stack with no layer, for an unknown cause. So the zero of these shifts is unsure by about that much, and those from the blank were mostly more negative than the measured ones.", "threshold_shift_of_all_cells_V": {"mean": -0.546, "standard_error": 0.072, "cells": 128, "mean_from_the_stack_with_no_layer": -0.282}, "r2SCAN": {"vacuum_step_hafnia_less_silica_eV": -0.784, "slab_gap_eV": 4.055, "highest_filled_state_shares": {"O": 0.94, "Si": 0.01, "Hf": 0.02, "Sm": 0.01, "La": 0.02}, "lowest_empty_state_shares": {"O": 0.53, "Si": 0.45, "Hf": 0.01, "Sm": 0.01, "La": 0.01}, "threshold_shift_V": 0.237, "largest_force_left_eV_per_angstrom": 1.008, "dopants": {"La": {"effective_coordination_number": 6.37, "oxygen_bond_angstrom": 2.453, "share_of_its_oxygens_on_Si": 0.4, "share_of_its_oxygens_on_Hf": 0.65}, "Sm": {"effective_coordination_number": 5.29, "oxygen_bond_angstrom": 2.307, "share_of_its_oxygens_on_Si": 0.42, "share_of_its_oxygens_on_Hf": 0.63}}, "Si_O_Si_bridges": 42, "oxygens_on_one_Si": 12, "O_O_bonds": 0}, "structure_from_the_learned_potentials": {"cell_angstrom": [10.5, 10.5, 30.0], "elements": "O O Si Si O O O O O Si O O O Si Si Si O O Si O Si O O Si O Si O Si O O O O O O O Si Si O Si O Si Si Si O O O Si Si O Si O O O O Si O O Si O O O O O O Si O O O O O Si O Hf O O O O Hf Hf Hf O O O O O Hf O Hf O Hf O O O O Hf Hf O O Hf O O O Hf Hf Hf O O O O Hf O O Hf O O Hf Hf O O O O O O O O Hf O Hf O O O O Hf O O O Hf Hf O Hf O O Hf O Sm Sm O O O Sm La La O O O O O La Sm O O La O O", "tags": "01011100010100111110101100111011011000000010000101000001101110110101001122121222111121212111222212121112122211222112112212211112111212212221121211111111111111111111", "positions_angstrom": [[4.548, 9.423, 6.498], [9.273, 4.562, 12.562], [1.286, 8.733, 9.108], [0.851, 2.49, 10.013], [4.32, 2.513, 15.213], [3.788, 0.826, 11.098], [8.358, 1.677, 8.669], [8.595, 7.397, 7.962], [8.01, 4.345, 7.774], [4.611, 7.054, 10.388], [7.079, 8.586, 6.009], [8.417, 9.051, 14.712], [4.397, 6.359, 8.885], [4.321, 5.8, 7.389], [7.437, 8.188, 11.373], [3.907, 8.911, 16.909], [0.77, 1.58, 11.377], [7.547, 2.525, 16.358], [8.315, 5.468, 11.709], [0.946, 1.65, 8.651], [9.335, 7.24, 9.415], [2.76, 8.645, 8.42], [5.855, 1.552, 9.886], [3.576, 3.301, 14.045], [8.089, 6.135, 5.783], [7.242, 4.876, 6.429], [7.164, 9.401, 12.398], [4.23, 1.871, 9.983], [7.902, 6.95, 12.362], [6.336, 0.711, 5.527], [6.106, 7.724, 10.528], [3.599, 8.187, 11.012], [6.229, 2.314, 7.566], [8.132, 5.27, 15.286], [2.736, 4.609, 14.447], [0.662, 1.818, 7.04], [0.393, 9.435, 6.433], [3.767, 2.085, 8.501], [6.037, 2.273, 5.968], [2.039, 2.406, 6.464], [8.977, 3.139, 8.238], [6.831, 1.205, 8.567], [2.404, 1.383, 11.85], [0.237, 0.528, 6.134], [6.647, 10.227, 7.946], [4.456, 2.57, 5.828], [3.451, 2.866, 7.083], [7.952, 10.216, 13.638], [1.895, 8.942, 5.991], [2.321, 8.849, 11.854], [9.952, 2.892, 6.955], [6.951, 3.549, 5.457], [3.434, 4.455, 7.365], [9.718, 8.455, 5.84], [8.378, 7.651, 6.375], [4.693, 3.614, 12.838], [10.044, 3.424, 9.569], [3.227, 8.516, 6.846], [6.912, 0.785, 14.26], [1.899, 7.835, 13.009], [2.576, 2.766, 10.533], [3.613, 6.975, 6.518], [6.834, 4.678, 11.805], [4.455, 5.727, 11.292], [6.135, 9.835, 6.448], [8.84, 5.887, 10.194], [0.512, 7.299, 9.284], [2.501, 2.241, 13.251], [0.296, 9.447, 8.046], [5.799, 5.492, 6.823], [5.349, 5.058, 12.455], [1.367, 9.316, 10.589], [1.472, 0.137, 23.013], [5.307, 8.892, 22.534], [0.265, 6.838, 16.022], [0.103, 0.141, 24.486], [0.884, 7.159, 20.737], [9.309, 1.887, 24.114], [1.471, 7.137, 23.012], [9.309, 8.886, 24.116], [2.242, 10.35, 12.629], [0.153, 0.274, 16.069], [3.905, 0.092, 20.395], [1.163, 5.159, 18.817], [5.352, 7.14, 24.492], [7.482, 7.225, 18.996], [8.164, 0.137, 24.542], [5.012, 5.37, 20.382], [2.584, 1.887, 22.73], [10.431, 5.226, 20.38], [9.225, 0.518, 13.091], [1.249, 3.597, 20.879], [0.104, 7.14, 24.487], [8.163, 3.638, 24.541], [4.056, 8.886, 24.117], [6.72, 7.138, 23.018], [6.279, 5.626, 18.775], [0.056, 5.393, 22.529], [2.545, 0.272, 18.853], [7.832, 1.888, 22.73], [3.257, 10.423, 16.909], [9.043, 5.878, 19.02], [9.387, 1.819, 16.754], [1.471, 3.638, 23.013], [5.046, 8.869, 20.413], [8.163, 7.136, 24.543], [5.352, 0.139, 24.491], [7.832, 5.388, 22.729], [3.763, 2.02, 18.721], [5.084, 1.861, 20.395], [7.834, 8.887, 22.73], [5.352, 3.639, 24.492], [4.056, 5.387, 24.118], [9.244, 3.617, 20.544], [9.232, 0.151, 20.747], [4.056, 1.886, 24.119], [7.783, 0.063, 19.265], [1.173, 9.133, 18.686], [0.057, 8.892, 22.53], [5.306, 5.392, 22.535], [2.987, 7.633, 16.487], [0.103, 3.639, 24.485], [2.911, 3.638, 24.541], [6.428, 8.971, 18.924], [3.884, 3.596, 20.745], [10.353, 1.889, 20.405], [6.368, 3.622, 20.808], [6.721, 0.136, 23.019], [6.424, 0.121, 20.927], [8.08, 7.27, 17.011], [6.548, 7.169, 20.877], [2.912, 0.137, 24.541], [9.389, 5.62, 16.73], [0.056, 1.892, 22.528], [2.585, 8.888, 22.726], [1.289, 0.185, 20.83], [9.308, 5.387, 24.115], [6.72, 3.638, 23.018], [5.305, 1.893, 22.534], [2.546, 3.594, 19.245], [6.358, 1.568, 18.825], [2.91, 7.137, 24.54], [0.06, 9.076, 20.409], [2.584, 5.388, 22.728], [9.647, 8.976, 16.722], [2.442, 7.024, 18.845], [5.426, 6.008, 13.734], [3.926, 7.138, 20.57], [9.018, 8.69, 19.146], [2.081, 6.598, 14.755], [5.692, 1.031, 16.292], [7.621, 3.651, 18.778], [3.9, 8.754, 18.574], [8.673, 8.444, 10.332], [5.303, 8.951, 16.113], [3.701, 5.188, 18.78], [9.948, 2.558, 14.914], [7.989, 3.192, 13.997], [0.55, 0.945, 14.066], [1.229, 1.881, 18.826], [8.178, 0.008, 17.215], [6.825, 7.312, 14.947], [9.054, 1.69, 18.837], [9.699, 3.775, 17.359]]}, "structure_after_r2SCAN": {"cell_angstrom": [10.5, 10.5, 30.0], "elements": "O O Si Si O O O O O Si O O O Si Si Si O O Si O Si O O Si O Si O Si O O O O O O O Si Si O Si O Si Si Si O O O Si Si O Si O O O O Si O O Si O O O O O O Si O O O O O Si O Hf O O O O Hf Hf Hf O O O O O Hf O Hf O Hf O O O O Hf Hf O O Hf O O O Hf Hf Hf O O O O Hf O O Hf O O Hf Hf O O O O O O O O Hf O Hf O O O O Hf O O O Hf Hf O Hf O O Hf O Sm Sm O O O Sm La La O O O O O La Sm O O La O O", "tags": "01011100010100111110101100111011011000000010000101000001101110110101001122121222111121212111222212121112122211222112112212211112111212212221121211111111111111111111", "positions_angstrom": [[4.548, 9.423, 6.498], [8.913, 4.255, 12.401], [1.286, 8.733, 9.108], [0.83, 2.46, 10.024], [4.941, 2.375, 14.441], [3.671, 0.739, 10.901], [8.358, 1.677, 8.669], [8.595, 7.397, 7.962], [8.01, 4.345, 7.774], [4.6, 7.082, 10.341], [7.079, 8.586, 6.009], [8.282, 8.461, 14.612], [4.397, 6.359, 8.885], [4.321, 5.8, 7.389], [7.39, 8.018, 11.263], [3.77, 8.571, 16.602], [0.718, 1.441, 11.335], [7.24, 2.277, 16.291], [8.195, 5.222, 11.4], [0.946, 1.65, 8.651], [9.367, 7.196, 9.384], [2.76, 8.645, 8.42], [5.859, 1.562, 9.886], [3.838, 3.092, 13.517], [8.089, 6.135, 5.783], [7.242, 4.876, 6.429], [7.058, 9.137, 12.358], [4.239, 1.936, 10.014], [7.698, 6.654, 12.139], [6.336, 0.711, 5.527], [6.086, 7.744, 10.329], [3.59, 8.193, 10.974], [6.229, 2.314, 7.566], [8.099, 4.921, 15.23], [3.134, 4.443, 14.038], [0.662, 1.818, 7.04], [0.393, 9.435, 6.433], [3.767, 2.085, 8.501], [6.037, 2.273, 5.968], [2.039, 2.406, 6.464], [8.977, 3.139, 8.238], [6.831, 1.205, 8.567], [2.346, 1.224, 11.749], [0.237, 0.528, 6.134], [6.647, 10.227, 7.946], [4.456, 2.57, 5.828], [3.451, 2.866, 7.083], [8.058, 9.725, 13.57], [1.895, 8.942, 5.991], [2.283, 8.768, 11.802], [9.952, 2.892, 6.955], [6.951, 3.549, 5.457], [3.434, 4.455, 7.365], [9.718, 8.455, 5.84], [8.378, 7.651, 6.375], [4.583, 3.24, 11.899], [10.03, 3.395, 9.573], [3.227, 8.516, 6.846], [7.224, 0.432, 14.249], [1.8, 7.68, 12.856], [2.448, 2.781, 10.508], [3.613, 6.975, 6.518], [6.742, 4.528, 10.92], [4.459, 5.834, 11.359], [6.135, 9.835, 6.448], [8.974, 5.784, 10.066], [0.512, 7.299, 9.284], [2.562, 2.072, 13.138], [0.296, 9.447, 8.046], [5.799, 5.492, 6.823], [5.456, 4.683, 11.912], [1.339, 9.316, 10.576], [1.193, -0.262, 22.789], [5.028, 8.492, 22.31], [0.221, 6.406, 16.088], [-0.175, -0.258, 24.262], [0.62, 6.761, 20.489], [9.03, 1.488, 23.889], [1.193, 6.738, 22.788], [9.03, 8.486, 23.892], [2.3, 10.217, 12.598], [-0.021, 0.007, 16.01], [3.637, -0.305, 20.125], [0.853, 4.714, 18.559], [5.073, 6.741, 24.268], [7.218, 6.837, 18.796], [7.885, -0.262, 24.317], [4.73, 4.98, 20.142], [2.305, 1.488, 22.505], [10.192, 4.81, 20.187], [9.493, -0.363, 12.986], [0.999, 3.204, 20.66], [-0.174, 6.741, 24.262], [7.885, 3.238, 24.316], [3.778, 8.486, 23.893], [6.442, 6.738, 22.794], [6.018, 5.242, 18.561], [-0.222, 4.994, 22.305], [2.334, -0.105, 18.554], [7.553, 1.488, 22.506], [3.109, 10.084, 16.581], [8.779, 5.48, 18.875], [9.093, 1.459, 16.541], [1.193, 3.238, 22.788], [4.773, 8.47, 20.173], [7.884, 6.737, 24.319], [5.074, -0.26, 24.266], [7.554, 4.989, 22.505], [3.526, 1.642, 18.455], [4.816, 1.469, 20.166], [7.556, 8.487, 22.506], [5.074, 3.24, 24.268], [3.777, 4.987, 23.894], [8.998, 3.209, 20.344], [8.982, -0.249, 20.553], [3.778, 1.487, 23.895], [7.526, -0.327, 19.08], [0.902, 8.793, 18.423], [-0.221, 8.492, 22.305], [5.027, 4.993, 22.311], [2.874, 7.298, 16.119], [-0.175, 3.239, 24.26], [2.633, 3.239, 24.316], [6.179, 8.574, 18.709], [3.608, 3.199, 20.514], [10.11, 1.482, 20.181], [6.086, 3.222, 20.587], [6.442, -0.263, 22.794], [6.153, -0.274, 20.707], [7.87, 6.848, 16.86], [6.261, 6.776, 20.662], [2.633, -0.262, 24.317], [9.292, 5.222, 16.739], [-0.222, 1.493, 22.303], [2.306, 8.488, 22.502], [1.04, -0.215, 20.608], [9.029, 4.988, 23.89], [6.442, 3.238, 22.794], [5.027, 1.493, 22.31], [2.286, 3.187, 19.013], [6.102, 1.161, 18.616], [2.632, 6.738, 24.315], [-0.173, 8.694, 20.198], [2.305, 4.988, 22.504], [9.508, 8.594, 16.612], [2.15, 6.631, 18.452], [5.905, 4.954, 13.412], [3.651, 6.753, 20.269], [8.765, 8.298, 18.962], [1.85, 6.209, 14.465], [5.645, 0.621, 16.062], [7.362, 3.257, 18.605], [3.676, 8.416, 18.265], [8.693, 8.338, 10.348], [5.192, 8.582, 15.846], [3.45, 4.754, 18.508], [9.581, 2.212, 14.705], [7.524, 2.993, 13.948], [0.512, 0.75, 13.999], [1.002, 1.477, 18.618], [7.87, -0.343, 16.998], [6.714, 6.756, 14.778], [8.807, 1.268, 18.637], [9.511, 3.338, 17.212]]}, "notes_on_the_results": {"known_limit": "Where our DFT code holds a lanthanide's 4f shell in the core, it uses pslibrary's PAW files with an added f projector. That projector was set by agreement with VASP, so a repeat in VASP isn't wholly independent. "}, "run_times": ["melt and quench of 2 cells with the learned potential PET-MAD, 64 runs (164 atoms): 2,513 to 6,662 s each on 4 vCPUs (AMD EPYC, Intel Xeon).", "r²SCAN relaxation in our DFT code, 128 runs (164 atoms): 166 to 1,082 s each on 16 vCPUs (AMD EPYC, Intel Xeon).", "HSE06 single point in our DFT code, 4 runs (164 atoms): 564 to 1,004 s each on 16 vCPUs (AMD EPYC, Intel Xeon)."]}